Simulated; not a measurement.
{"material": "amorphous Mg₀.₉B₀.₁O₀.₇₆N₀.₁₉ on Ge", "family": "amorphous insulators on silicon, germanium and other cubic channels", "design": {"channel": "Ge", "host": "Mg", "guest": "B", "share": 0.1, "nitrogen": 0.2}, "what": "one periodic stack of amorphous Mg₀.₉B₀.₁O₀.₇₆N₀.₁₉ and Ge(001), with two interfaces", "formula": "Mg77B9Ge88N19O78", "method": "A stack is periodic, with two abrupt interfaces on Ge(001), and has no native oxide, interlayer, hydrogen or fixed charge. The insulator has just enough extra anions to take the electrons of the faces' cut bonds. The insulator was melted and quenched between the faces by the learned potential PET-MAD, with every mass set to 25 u, under restraints that keep the channel whole, its back bonds free of anions, the anions apart and the film unpolarised. Then r²SCAN relaxed it for up to about eight steps at one k-point, with the channel's inner planes held, and lined up the two sides by the potentials at their atoms. The insulator's edges are medians over 6 cells of the glass alone, which PET-MAD quenched and r²SCAN relaxed. They are from PBE0 with 1/ε∞ of exact exchange, in one snapshot of PET-MAD's zero-point and 300 K vibrations. The channel's edges are HSE06's at r²SCAN's lattice, with the valence edge raised as spin–orbit coupling raises r²SCAN's. The code is our DFT code, but for the channel's lattice and spin–orbit shift and the glass's ε∞, which are VASP's.", "check_against_measurements": {"summary": "This method failed its check, against internal photoemission from one group on 12 channels and photoemission from seven groups on silicon. Between channels, a change in the insulator's conduction edge over the channel's valence edge was 0.68 eV off (root mean square), where 0.5 was allowed and predicting no change gives 0.70. A change of insulator was 0.69 eV off for electrons, against 0.64, and 0.87 for holes, against 0.92. Without silica, both were about twice as far off as predicting no change. Against internal photoemission, the conduction edges of insulators other than silica lay 0.5 eV too low on silicon, on average, and 0.5 eV too high on germanium. Barriers for holes were 0.7 eV too high on average, and Al₂O₃'s and HfO₂'s on silicon 0.9 to 2.3 eV too high. Nine of the alloy channels weren't compared, SiGe among them. The channel's gap, which the barrier for electrons subtracts, is unchecked, as are the density, the permittivity and the bonds.", "properties": {}}, "caveats": ["The potential feels no long-range field, and it sets where the ions near the interface end up, and so the interface's dipole. Melting eight pairs again in r²SCAN moved their mean barriers by up to 0.7 eV, and the standard errors leave that out.", "A stack has a gap if r²SCAN gives it over 0.3 eV at its one k-point. The others are averaged in, and the mean is unsound if they are the majority.", "By our own rule, a cell is partly crystallised if its cations' strongest Bragg peak is over half a perfect crystal's. Glassy ones have 0.15 to 0.4 of it, and some lie between.", "The hybrid's gaps of these glasses can miss those of real films by about 2 eV either way. Silica's is 9.9 eV against a measured 8.9 (Afanas'ev and Stesmans, 2000)."], "this_stack": {"electron_barrier_ev": null, "hole_barrier_ev": null, "r2scan_gap_at_one_k_point_ev": 0.017}, "mean_of_all_stacks": {"electron_barrier_ev": null, "hole_barrier_ev": null, "percent_with_a_gap": 40.0}, "partly_crystallised": false, "strongest_bragg_peak_of_the_cations": 0.168, "mean_atom_of_the_channel_faces": {"bonds_to_insulator_anions": 1.75, "bonds_to_insulator_cations": 0.312, "bonds_along_the_face": 0.25, "share_with_under_four_bonds": 0.062}, "largest_force_left_ev_angstrom": 0.03, "quench_ps": 14.4, "structure_from_learned_potential": {"lattice_angstrom": [[11.361, 0.0, 0.0], [0.0, 11.361, 0.0], [0.0, 0.0, 33.256]], "sites_fractional": [["Ge", 0.0158, 0.0282, 0.4187], ["Ge", 0.2438, 0.2337, 0.4293], ["Ge", 0.0476, 0.5575, 0.4236], ["Ge", 0.2051, 0.714, 0.4244], ["Ge", 0.5468, 0.016, 0.4437], ["Ge", 0.7235, 0.2448, 0.4261], ["Ge", 0.5075, 0.5137, 0.4266], ["Ge", 0.7394, 0.723, 0.4339], ["Ge", 0.131, 0.3816, 0.3874], ["Ge", 0.3906, 0.1142, 0.3899], ["Ge", 0.1307, 0.879, 0.3819], ["Ge", 0.3689, 0.6298, 0.3856], ["Ge", 0.6151, 0.3768, 0.3818], ["Ge", 0.8673, 0.1391, 0.3822], ["Ge", 0.6308, 0.8762, 0.3916], ["Ge", 0.8777, 0.6284, 0.3854], ["Ge", 0.0037, 0.2578, 0.3425], ["Ge", 0.2602, 0.0046, 0.3425], ["Ge", 0.9992, 0.754, 0.3414], ["Ge", 0.253, 0.4996, 0.3419], ["Ge", 0.4946, 0.2459, 0.3421], ["Ge", 0.7497, 0.998, 0.3435], ["Ge", 0.5028, 0.7554, 0.345], ["Ge", 0.7517, 0.4999, 0.3427], ["Ge", 0.125, 0.125, 0.2989], ["Ge", 0.375, 0.375, 0.2989], ["Ge", 0.125, 0.625, 0.2989], ["Ge", 0.375, 0.875, 0.2989], ["Ge", 0.625, 0.125, 0.2989], ["Ge", 0.875, 0.375, 0.2989], ["Ge", 0.625, 0.625, 0.2989], ["Ge", 0.875, 0.875, 0.2989], ["Ge", 0.0, 0.0, 0.2562], ["Ge", 0.25, 0.25, 0.2562], ["Ge", 0.0, 0.5, 0.2562], ["Ge", 0.25, 0.75, 0.2562], ["Ge", 0.5, 0.0, 0.2562], ["Ge", 0.75, 0.25, 0.2562], ["Ge", 0.5, 0.5, 0.2562], ["Ge", 0.75, 0.75, 0.2562], ["Ge", 0.125, 0.375, 0.2135], ["Ge", 0.375, 0.125, 0.2135], ["Ge", 0.125, 0.875, 0.2135], ["Ge", 0.375, 0.625, 0.2135], ["Ge", 0.625, 0.375, 0.2135], ["Ge", 0.875, 0.125, 0.2135], ["Ge", 0.625, 0.875, 0.2135], ["Ge", 0.875, 0.625, 0.2135], ["Ge", 0.0, 0.25, 0.1708], ["Ge", 0.25, 0.0, 0.1708], ["Ge", 0.0, 0.75, 0.1708], ["Ge", 0.25, 0.5, 0.1708], ["Ge", 0.5, 0.25, 0.1708], ["Ge", 0.75, 0.0, 0.1708], ["Ge", 0.5, 0.75, 0.1708], ["Ge", 0.75, 0.5, 0.1708], ["Ge", 0.125, 0.125, 0.1281], ["Ge", 0.375, 0.375, 0.1281], ["Ge", 0.125, 0.625, 0.1281], ["Ge", 0.375, 0.875, 0.1281], ["Ge", 0.625, 0.125, 0.1281], ["Ge", 0.875, 0.375, 0.1281], ["Ge", 0.625, 0.625, 0.1281], ["Ge", 0.875, 0.875, 0.1281], ["Ge", 0.9932, 0.0026, 0.0846], ["Ge", 0.2572, 0.2458, 0.0833], ["Ge", 0.0026, 0.4976, 0.0828], ["Ge", 0.2436, 0.7583, 0.0874], ["Ge", 0.5, 0.9977, 0.0842], ["Ge", 0.7519, 0.2524, 0.086], ["Ge", 0.4979, 0.4979, 0.0864], ["Ge", 0.7591, 0.7489, 0.0832], ["Ge", 0.1396, 0.3776, 0.041], ["Ge", 0.3735, 0.1129, 0.0378], ["Ge", 0.1112, 0.8688, 0.0436], ["Ge", 0.373, 0.6342, 0.0497], ["Ge", 0.6194, 0.3693, 0.0444], ["Ge", 0.8769, 0.1352, 0.041], ["Ge", 0.6427, 0.8896, 0.0418], ["Ge", 0.8795, 0.6203, 0.0376], ["Ge", 0.0252, 0.2433, 0.9976], ["Ge", 0.2178, 0.999, 0.9979], ["Ge", 0.026, 0.7272, 0.9925], ["Ge", 0.2468, 0.533, 0.0013], ["Ge", 0.5359, 0.2108, 0.001], ["Ge", 0.7073, 0.0653, 0.9992], ["Ge", 0.5287, 0.7325, 0.0117], ["Ge", 0.721, 0.5115, 0.0013], ["N", 0.9866, 0.2981, 0.9494], ["Mg", 0.5905, 0.0805, 0.8101], ["Mg", 0.1603, 0.9488, 0.6461], ["Mg", 0.8612, 0.91, 0.5011], ["Mg", 0.5002, 0.5359, 0.7622], ["O", 0.0738, 0.47, 0.7558], ["N", 0.5125, 0.4677, 0.4806], ["O", 0.6667, 0.262, 0.5545], ["Mg", 0.8823, 0.8559, 0.5864], ["Mg", 0.9046, 0.4058, 0.5002], ["Mg", 0.1331, 0.7983, 0.5739], ["O", 0.6919, 0.9402, 0.7942], ["N", 0.2275, 0.9782, 0.5206], ["O", 0.6192, 0.5954, 0.8946], ["Mg", 0.3326, 0.1788, 0.7646], ["N", 0.9864, 0.3416, 0.6754], ["O", 0.585, 0.8051, 0.5637], ["N", 0.786, 0.0188, 0.54], ["Mg", 0.2001, 0.6093, 0.8625], ["Mg", 0.8154, 0.2641, 0.6998], ["Mg", 0.1131, 0.8874, 0.7977], ["O", 0.1505, 0.1174, 0.66], ["O", 0.593, 0.5574, 0.5778], ["O", 0.2739, 0.3808, 0.6806], ["Mg", 0.5935, 0.31, 0.8547], ["N", 0.039, 0.5589, 0.4787], ["Mg", 0.0356, 0.4668, 0.9265], ["N", 0.3239, 0.7704, 0.5769], ["Mg", 0.3779, 0.3888, 0.8149], ["Mg", 0.968, 0.5037, 0.7048], ["O", 0.3949, 0.5778, 0.6384], ["Mg", 0.3983, 0.9285, 0.7045], ["O", 0.266, 0.836, 0.6758], ["Mg", 0.8059, 0.2711, 0.9366], ["O", 0.8311, 0.6952, 0.8466], ["O", 0.6478, 0.2114, 0.6835], ["B", 0.1952, 0.0314, 0.558], ["Mg", 0.6224, 0.896, 0.6129], ["Mg", 0.712, 0.8078, 0.6775], ["N", 0.8959, 0.1661, 0.6125], ["O", 0.9403, 0.2256, 0.794], ["Mg", 0.1084, 0.201, 0.7906], ["Mg", 0.3545, 0.3999, 0.507], ["O", 0.4291, 0.3641, 0.8753], ["Mg", 0.8721, 0.3422, 0.6262], ["O", 0.9169, 0.557, 0.8937], ["O", 0.5705, 0.4348, 0.7211], ["O", 0.3859, 0.6337, 0.7274], ["N", 0.2793, 0.2513, 0.4818], ["Mg", 0.6255, 0.0237, 0.9064], ["O", 0.3619, 0.4981, 0.9671], ["O", 0.3265, 0.5691, 0.8176], ["Mg", 0.1087, 0.8764, 0.4918], ["O", 0.9085, 0.6758, 0.7611], ["Mg", 0.6027, 0.9637, 0.5362], ["Mg", 0.5079, 0.6009, 0.9395], ["B", 0.3852, 0.9319, 0.7932], ["B", 0.8737, 0.727, 0.7257], ["Mg", 0.1173, 0.4929, 0.5643], ["O", 0.8921, 0.0965, 0.7095], ["O", 0.2572, 0.1644, 0.8964], ["Mg", 0.9374, 0.1196, 0.5555], ["N", 0.1416, 0.6262, 0.9712], ["O", 0.1149, 0.1351, 0.4409], ["Mg", 0.4687, 0.67, 0.5855], ["N", 0.5439, 0.0514, 0.5953], ["Mg", 0.3434, 0.8283, 0.5173], ["O", 0.5233, 0.7362, 0.8307], ["Mg", 0.4252, 0.208, 0.9039], ["O", 0.7084, 0.5265, 0.5095], ["Mg", 0.0603, 0.6237, 0.7817], ["O", 0.0262, 0.2333, 0.8671], ["O", 0.258, 0.2578, 0.8169], ["O", 0.6204, 0.2258, 0.7814], ["O", 0.5428, 0.9697, 0.958], ["Mg", 0.2538, 0.6743, 0.6262], ["B", 0.6092, 0.3039, 0.656], ["O", 0.7972, 0.7566, 0.4831], ["Mg", 0.5939, 0.7986, 0.7804], ["Mg", 0.2826, 0.0911, 0.843], ["O", 0.2226, 0.5217, 0.5167], ["Mg", 0.9934, 0.6797, 0.6394], ["O", 0.1785, 0.2128, 0.7374], ["N", 0.2108, 0.7175, 0.4806], ["N", 0.5317, 0.8832, 0.6671], ["Mg", 0.7272, 0.1241, 0.5877], ["O", 0.028, 0.8569, 0.6236], ["Mg", 0.8138, 0.8712, 0.8328], ["Mg", 0.6371, 0.7604, 0.8776], ["Mg", 0.6857, 0.6729, 0.5452], ["Mg", 0.1063, 0.8791, 0.9152], ["O", 0.3131, 0.8727, 0.8191], ["O", 0.2347, 0.9063, 0.9559], ["O", 0.1191, 0.1142, 0.9794], ["O", 0.7872, 0.3265, 0.4651], ["N", 0.617, 0.6234, 0.987], ["Mg", 0.6868, 0.3849, 0.7775], ["B", 0.8861, 0.5691, 0.5806], ["Mg", 0.2193, 0.388, 0.7372], ["O", 0.4488, 0.7757, 0.9638], ["Mg", 0.3575, 0.4015, 0.6099], ["O", 0.1681, 0.7489, 0.7653], ["O", 0.8109, 0.4185, 0.7314], ["N", 0.6299, 0.6113, 0.4453], ["Mg", 0.9324, 0.382, 0.7713], ["Mg", 0.2173, 0.7016, 0.71], ["O", 0.1457, 0.0476, 0.8131], ["O", 0.0347, 0.6349, 0.8399], ["O", 0.9419, 0.5041, 0.5495], ["O", 0.0039, 0.0051, 0.8974], ["Mg", 0.8845, 0.0302, 0.6536], ["Mg", 0.3341, 0.459, 0.9115], ["N", 0.6535, 0.1295, 0.4561], ["O", 0.7416, 0.9016, 0.8863], ["O", 0.8782, 0.5152, 0.6181], ["O", 0.4262, 0.3556, 0.5579], ["O", 0.9993, 0.8273, 0.5341], ["Mg", 0.9283, 0.6692, 0.5175], ["O", 0.7018, 0.3785, 0.6455], ["O", 0.1773, 0.3709, 0.6012], ["Mg", 0.7859, 0.6068, 0.7968], ["Mg", 0.7537, 0.4948, 0.9015], ["B", 0.9293, 0.629, 0.8605], ["Mg", 0.7549, 0.1928, 0.507], ["Mg", 0.3332, 0.7131, 0.782], ["B", 0.6242, 0.5348, 0.4807], ["O", 0.1138, 0.1254, 0.5587], ["O", 0.6513, 0.6416, 0.761], ["O", 0.9486, 0.2435, 0.5148], ["Mg", 0.082, 0.1536, 0.9184], ["Mg", 0.0884, 0.2115, 0.6136], ["O", 0.1174, 0.601, 0.6759], ["O", 0.2376, 0.9972, 0.5951], ["O", 0.3791, 0.6241, 0.8986], ["Mg", 0.1319, 0.4352, 0.6538], ["O", 0.9797, 0.9525, 0.4627], ["Mg", 0.4296, 0.4558, 0.6844], ["Mg", 0.0439, 0.1867, 0.7004], ["O", 0.4321, 0.8694, 0.7613], ["O", 0.8807, 0.6586, 0.6909], ["Mg", 0.4791, 0.7031, 0.6766], ["Mg", 0.701, 0.5451, 0.7109], ["O", 0.7623, 0.4336, 0.9578], ["Mg", 0.9943, 0.0718, 0.8414], ["B", 0.1609, 0.5976, 0.4924], ["Mg", 0.592, 0.4179, 0.5426], ["O", 0.4962, 0.8613, 0.9006], ["O", 0.9429, 0.9391, 0.8043], ["N", 0.8395, 0.6826, 0.5749], ["Mg", 0.2792, 0.7291, 0.94], ["N", 0.4885, 0.3015, 0.6434], ["O", 0.7805, 0.9069, 0.6334], ["Mg", 0.3789, 0.7845, 0.8657], ["O", 0.4084, 0.0498, 0.7997], ["O", 0.8231, 0.8364, 0.7232], ["O", 0.1099, 0.6368, 0.5956], ["Mg", 0.532, 0.2626, 0.7301], ["O", 0.5545, 0.4491, 0.8131], ["N", 0.4768, 0.9613, 0.4889], ["Mg", 0.8826, 0.31, 0.8449], ["O", 0.3829, 0.3453, 0.756], ["O", 0.5526, 0.1351, 0.8675], ["O", 0.8242, 0.445, 0.8119], ["O", 0.4103, 0.1116, 0.7097], ["Mg", 0.5124, 0.2263, 0.5836], ["O", 0.7646, 0.0811, 0.9478], ["Mg", 0.6977, 0.548, 0.6235], ["Mg", 0.5321, 0.0874, 0.6606], ["Mg", 0.8415, 0.9851, 0.7562], ["Mg", 0.2853, 0.2067, 0.683], ["Mg", 0.3939, 0.9241, 0.6004], ["Mg", 0.1825, 0.3027, 0.8671], ["Mg", 0.8662, 0.9415, 0.9256], ["B", 0.4945, 0.8745, 0.9416], ["O", 0.5175, 0.2427, 0.9509], ["Mg", 0.494, 0.5705, 0.8517], ["O", 0.2095, 0.7719, 0.8871], ["O", 0.75, 0.3237, 0.8832], ["O", 0.6429, 0.6472, 0.6679], ["O", 0.9744, 0.8183, 0.9524], ["Mg", 0.3487, 0.0862, 0.4963], ["O", 0.1752, 0.4569, 0.892], ["Mg", 0.1088, 0.1911, 0.5009]]}, "structure_after_r2scan": {"lattice_angstrom": [[11.361, 0.0, 0.0], [0.0, 11.361, 0.0], [0.0, 0.0, 33.256]], "sites_fractional": [["Ge", 0.0126, 0.0283, 0.4187], ["Ge", 0.2399, 0.2342, 0.4307], ["Ge", 0.0434, 0.5575, 0.4228], ["Ge", 0.1999, 0.7125, 0.4243], ["Ge", 0.5455, 0.0183, 0.4443], ["Ge", 0.7235, 0.2476, 0.4261], ["Ge", 0.501, 0.514, 0.4254], ["Ge", 0.7332, 0.7208, 0.4323], ["Ge", 0.1286, 0.3813, 0.3863], ["Ge", 0.3863, 0.1165, 0.3889], ["Ge", 0.1259, 0.8784, 0.3827], ["Ge", 0.3649, 0.6315, 0.3851], ["Ge", 0.6122, 0.3776, 0.3823], ["Ge", 0.8656, 0.1397, 0.3826], ["Ge", 0.6282, 0.8779, 0.3898], ["Ge", 0.8735, 0.6266, 0.3836], ["Ge", 0.003, 0.2557, 0.3424], ["Ge", 0.2575, 0.002, 0.3428], ["Ge", 0.9979, 0.7525, 0.3412], ["Ge", 0.2521, 0.4995, 0.3415], ["Ge", 0.495, 0.2452, 0.3418], ["Ge", 0.7494, 0.9994, 0.3431], ["Ge", 0.501, 0.7544, 0.3446], ["Ge", 0.7484, 0.498, 0.3422], ["Ge", 0.125, 0.125, 0.2989], ["Ge", 0.375, 0.375, 0.2989], ["Ge", 0.125, 0.625, 0.2989], ["Ge", 0.375, 0.875, 0.2989], ["Ge", 0.625, 0.125, 0.2989], ["Ge", 0.875, 0.375, 0.2989], ["Ge", 0.625, 0.625, 0.2989], ["Ge", 0.875, 0.875, 0.2989], ["Ge", 0.0, 0.0, 0.2562], ["Ge", 0.25, 0.25, 0.2562], ["Ge", 0.0, 0.5, 0.2562], ["Ge", 0.25, 0.75, 0.2562], ["Ge", 0.5, 0.0, 0.2562], ["Ge", 0.75, 0.25, 0.2562], ["Ge", 0.5, 0.5, 0.2562], ["Ge", 0.75, 0.75, 0.2562], ["Ge", 0.125, 0.375, 0.2135], ["Ge", 0.375, 0.125, 0.2135], ["Ge", 0.125, 0.875, 0.2135], ["Ge", 0.375, 0.625, 0.2135], ["Ge", 0.625, 0.375, 0.2135], ["Ge", 0.875, 0.125, 0.2135], ["Ge", 0.625, 0.875, 0.2135], ["Ge", 0.875, 0.625, 0.2135], ["Ge", 0.0, 0.25, 0.1708], ["Ge", 0.25, 0.0, 0.1708], ["Ge", 0.0, 0.75, 0.1708], ["Ge", 0.25, 0.5, 0.1708], ["Ge", 0.5, 0.25, 0.1708], ["Ge", 0.75, 0.0, 0.1708], ["Ge", 0.5, 0.75, 0.1708], ["Ge", 0.75, 0.5, 0.1708], ["Ge", 0.125, 0.125, 0.1281], ["Ge", 0.375, 0.375, 0.1281], ["Ge", 0.125, 0.625, 0.1281], ["Ge", 0.375, 0.875, 0.1281], ["Ge", 0.625, 0.125, 0.1281], ["Ge", 0.875, 0.375, 0.1281], ["Ge", 0.625, 0.625, 0.1281], ["Ge", 0.875, 0.875, 0.1281], ["Ge", 0.9938, 0.001, 0.0849], ["Ge", 0.2565, 0.2447, 0.0836], ["Ge", 0.0023, 0.4962, 0.0833], ["Ge", 0.244, 0.7571, 0.0877], ["Ge", 0.4989, 0.9971, 0.0844], ["Ge", 0.7517, 0.2523, 0.086], ["Ge", 0.4979, 0.4976, 0.0869], ["Ge", 0.7573, 0.7493, 0.0832], ["Ge", 0.1358, 0.3734, 0.041], ["Ge", 0.3709, 0.1108, 0.0377], ["Ge", 0.1103, 0.8657, 0.0438], ["Ge", 0.3707, 0.6305, 0.0496], ["Ge", 0.6159, 0.367, 0.0444], ["Ge", 0.876, 0.1319, 0.0413], ["Ge", 0.6381, 0.887, 0.0413], ["Ge", 0.8769, 0.6172, 0.0382], ["Ge", 0.0215, 0.2378, 0.9973], ["Ge", 0.2145, 0.9948, 0.9976], ["Ge", 0.0239, 0.7223, 0.9938], ["Ge", 0.2434, 0.5287, 0.0019], ["Ge", 0.5331, 0.2074, 0.0012], ["Ge", 0.705, 0.0627, 0.0004], ["Ge", 0.5259, 0.7278, 0.0115], ["Ge", 0.7181, 0.5078, 0.0013], ["N", 0.9798, 0.2884, 0.9487], ["Mg", 0.5786, 0.0693, 0.811], ["Mg", 0.151, 0.9408, 0.6445], ["Mg", 0.8582, 0.9086, 0.5007], ["Mg", 0.4922, 0.5309, 0.7644], ["O", 0.0591, 0.4518, 0.7563], ["N", 0.5015, 0.4719, 0.4799], ["O", 0.6594, 0.2629, 0.5541], ["Mg", 0.8745, 0.8481, 0.5857], ["Mg", 0.9121, 0.3989, 0.4991], ["Mg", 0.1203, 0.7819, 0.5729], ["O", 0.682, 0.9301, 0.7958], ["N", 0.2236, 0.9799, 0.521], ["O", 0.6101, 0.5844, 0.8949], ["Mg", 0.3169, 0.162, 0.7643], ["N", 0.967, 0.3251, 0.6736], ["O", 0.5737, 0.8023, 0.5646], ["N", 0.7816, 0.017, 0.5408], ["Mg", 0.1933, 0.5992, 0.8634], ["Mg", 0.7965, 0.2528, 0.6989], ["Mg", 0.106, 0.8716, 0.8], ["O", 0.1336, 0.1067, 0.6607], ["O", 0.58, 0.5525, 0.579], ["O", 0.2553, 0.3726, 0.6821], ["Mg", 0.584, 0.2991, 0.8564], ["N", 0.0324, 0.5549, 0.4776], ["Mg", 0.026, 0.4556, 0.9261], ["N", 0.3106, 0.7654, 0.5765], ["Mg", 0.3697, 0.3753, 0.8145], ["Mg", 0.9509, 0.5021, 0.7073], ["O", 0.3805, 0.5706, 0.6388], ["Mg", 0.3803, 0.9158, 0.7034], ["O", 0.2458, 0.8169, 0.6744], ["Mg", 0.7987, 0.2631, 0.9377], ["O", 0.8246, 0.6839, 0.8457], ["O", 0.629, 0.1988, 0.685], ["B", 0.1931, 0.0272, 0.5598], ["Mg", 0.6149, 0.8926, 0.6144], ["Mg", 0.7219, 0.7802, 0.6759], ["N", 0.8839, 0.16, 0.6135], ["O", 0.9259, 0.2096, 0.7936], ["Mg", 0.0957, 0.1902, 0.7925], ["Mg", 0.3452, 0.4006, 0.5078], ["O", 0.4176, 0.3518, 0.8756], ["Mg", 0.852, 0.3367, 0.6249], ["O", 0.9087, 0.5462, 0.8933], ["O", 0.5575, 0.4245, 0.7234], ["O", 0.3737, 0.6183, 0.7268], ["N", 0.2744, 0.2481, 0.483], ["Mg", 0.6189, 0.0145, 0.9074], ["O", 0.3568, 0.4894, 0.9675], ["O", 0.3181, 0.5572, 0.8167], ["Mg", 0.1057, 0.8746, 0.4921], ["O", 0.9014, 0.6514, 0.7578], ["Mg", 0.5949, 0.9617, 0.538], ["Mg", 0.4992, 0.5909, 0.9401], ["B", 0.3751, 0.918, 0.7922], ["B", 0.8632, 0.7164, 0.7256], ["Mg", 0.1078, 0.4851, 0.5657], ["O", 0.8754, 0.0863, 0.7097], ["O", 0.2487, 0.1536, 0.8968], ["Mg", 0.9315, 0.1152, 0.5558], ["N", 0.1395, 0.6232, 0.9723], ["O", 0.1124, 0.136, 0.4397], ["Mg", 0.4554, 0.6646, 0.5862], ["N", 0.5422, 0.0502, 0.5949], ["Mg", 0.3379, 0.8271, 0.5186], ["O", 0.5147, 0.7252, 0.8308], ["Mg", 0.4165, 0.1962, 0.9052], ["O", 0.6943, 0.5344, 0.51], ["Mg", 0.0519, 0.6071, 0.7822], ["O", 0.0201, 0.2222, 0.8655], ["O", 0.248, 0.2463, 0.8168], ["O", 0.608, 0.2139, 0.782], ["O", 0.5337, 0.9621, 0.9578], ["Mg", 0.2466, 0.6775, 0.6275], ["B", 0.5909, 0.2909, 0.6575], ["O", 0.7971, 0.759, 0.4792], ["Mg", 0.5854, 0.7897, 0.781], ["Mg", 0.2739, 0.0811, 0.8434], ["O", 0.2109, 0.5192, 0.5177], ["Mg", 0.9831, 0.6729, 0.6398], ["O", 0.1623, 0.2004, 0.7382], ["N", 0.2041, 0.7138, 0.4806], ["N", 0.5002, 0.8729, 0.6609], ["Mg", 0.7138, 0.1239, 0.5871], ["O", 0.0206, 0.8486, 0.6213], ["Mg", 0.8045, 0.8605, 0.8343], ["Mg", 0.6263, 0.7502, 0.8783], ["Mg", 0.6739, 0.6691, 0.5488], ["Mg", 0.0996, 0.871, 0.9161], ["O", 0.3027, 0.8565, 0.8176], ["O", 0.2299, 0.9018, 0.9554], ["O", 0.1141, 0.1087, 0.9796], ["O", 0.785, 0.3294, 0.4656], ["N", 0.6127, 0.6181, 0.9865], ["Mg", 0.6725, 0.3726, 0.7785], ["B", 0.873, 0.5619, 0.5791], ["Mg", 0.2053, 0.3726, 0.7391], ["O", 0.4424, 0.7672, 0.964], ["Mg", 0.3462, 0.396, 0.6119], ["O", 0.156, 0.7343, 0.7653], ["O", 0.8005, 0.4082, 0.7302], ["N", 0.6224, 0.6122, 0.4438], ["Mg", 0.9171, 0.3656, 0.7711], ["Mg", 0.2006, 0.686, 0.7105], ["O", 0.1379, 0.0346, 0.8132], ["O", 0.0282, 0.6236, 0.8399], ["O", 0.9345, 0.4977, 0.5489], ["O", 0.9952, 0.9951, 0.8981], ["Mg", 0.87, 0.021, 0.6546], ["Mg", 0.3257, 0.4486, 0.9123], ["N", 0.6516, 0.132, 0.4555], ["O", 0.7336, 0.8895, 0.8879], ["O", 0.855, 0.5057, 0.6157], ["O", 0.4168, 0.355, 0.5586], ["O", 0.9932, 0.8207, 0.5323], ["Mg", 0.9156, 0.6644, 0.5156], ["O", 0.686, 0.363, 0.6465], ["O", 0.1643, 0.3615, 0.6024], ["Mg", 0.7776, 0.5951, 0.7969], ["Mg", 0.7456, 0.4855, 0.9015], ["B", 0.9222, 0.6183, 0.8602], ["Mg", 0.751, 0.1949, 0.5071], ["Mg", 0.3212, 0.7008, 0.7815], ["B", 0.6127, 0.5402, 0.4806], ["O", 0.1044, 0.1148, 0.5612], ["O", 0.6432, 0.6329, 0.7612], ["O", 0.9469, 0.2348, 0.5142], ["Mg", 0.0733, 0.1441, 0.9185], ["Mg", 0.0806, 0.2037, 0.6144], ["O", 0.0905, 0.5869, 0.6798], ["O", 0.2422, 0.9981, 0.5964], ["O", 0.3696, 0.6135, 0.8983], ["Mg", 0.1165, 0.4289, 0.6546], ["O", 0.9791, 0.9594, 0.4644], ["Mg", 0.4088, 0.4506, 0.6894], ["Mg", 0.0284, 0.1723, 0.7022], ["O", 0.4223, 0.8567, 0.7599], ["O", 0.8608, 0.6569, 0.6884], ["Mg", 0.4671, 0.6932, 0.6764], ["Mg", 0.6855, 0.5331, 0.7119], ["O", 0.757, 0.4272, 0.958], ["Mg", 0.9865, 0.0572, 0.8421], ["B", 0.1531, 0.5946, 0.4924], ["Mg", 0.5815, 0.4174, 0.5417], ["O", 0.4858, 0.8519, 0.9006], ["O", 0.9344, 0.9251, 0.8054], ["N", 0.8341, 0.6781, 0.5728], ["Mg", 0.2735, 0.7238, 0.9403], ["N", 0.4714, 0.2907, 0.6444], ["O", 0.774, 0.8923, 0.6342], ["Mg", 0.3704, 0.7748, 0.8653], ["O", 0.3979, 0.0356, 0.7995], ["O", 0.8148, 0.8262, 0.7258], ["O", 0.103, 0.6248, 0.5988], ["Mg", 0.5181, 0.2514, 0.7316], ["O", 0.5434, 0.4381, 0.8137], ["N", 0.4761, 0.9617, 0.489], ["Mg", 0.8732, 0.2972, 0.8453], ["O", 0.3697, 0.3285, 0.7551], ["O", 0.5436, 0.1244, 0.8683], ["O", 0.8124, 0.432, 0.8116], ["O", 0.3914, 0.0963, 0.7092], ["Mg", 0.5024, 0.2248, 0.584], ["O", 0.7587, 0.0723, 0.9483], ["Mg", 0.6768, 0.5288, 0.6252], ["Mg", 0.5121, 0.0811, 0.6598], ["Mg", 0.8316, 0.9767, 0.7581], ["Mg", 0.27, 0.1976, 0.6834], ["Mg", 0.3907, 0.912, 0.6039], ["Mg", 0.1765, 0.2928, 0.8676], ["Mg", 0.859, 0.9306, 0.927], ["B", 0.4854, 0.8667, 0.9416], ["O", 0.5116, 0.2377, 0.951], ["Mg", 0.4841, 0.5597, 0.8524], ["O", 0.2014, 0.7641, 0.8871], ["O", 0.7422, 0.3132, 0.8839], ["O", 0.6286, 0.6342, 0.6684], ["O", 0.9695, 0.8109, 0.9536], ["Mg", 0.3491, 0.0862, 0.498], ["O", 0.1668, 0.4467, 0.8927], ["Mg", 0.1068, 0.1738, 0.5018]]}, "definitions": "The barrier for holes is the channel's valence edge less the insulator's, and that for electrons is the insulator's conduction edge less the channel's. By our own rule, the glass's valence edge passes over one filled level for every 20 anions, which in oxides usually puts it 0.2 to 0.7 eV under the highest, and with nitrogen can put it further. Its conduction edge passes over up to as many empty levels that are spread over fewer than ten atoms.", "notes_on_the_results": {"why_null": "Most of this design's stacks have no gap, so charge can cross their interfaces and pin the line-up. The mean barriers are left null, as are those of each stack with no gap."}, "run_times": ["r²SCAN and HSE06 on the channel's crystal in our DFT code (8 atoms): 44 s on 16 vCPUs (Intel Xeon).", "melt, quench and vibrations of the glass with PET-MAD, 6 runs (135 atoms): 2,347 to 3,292 s each on 4 vCPUs (AMD EPYC, Intel Xeon).", "r²SCAN relaxation of the glass in our DFT code, 6 runs (135 atoms): 125 to 458 s each on 16 vCPUs (AMD EPYC, Intel Xeon).", "levels of the glass in our DFT code, once with HSE06 and twice with dielectric-dependent PBE0, 6 runs (135 atoms): 341 to 858 s each on 16 vCPUs (AMD EPYC, Intel Xeon).", "melt and quench of the insulator on the channel with PET-MAD, 10 runs (271 atoms): 1,318 to 2,472 s each on 16 vCPUs (AMD EPYC).", "r²SCAN relaxation of the stack in our DFT code, 10 runs (271 atoms): 247 to 940 s each on 16 vCPUs (AMD EPYC, Intel Xeon)."]}